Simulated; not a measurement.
{"formula": "K3Ca2OsO6", "space_group": "C2/m", "property": "a calculation that gave no result", "of": {"calculation": "magnetocrystalline anisotropy", "settings": {"functional": "r2SCAN", "self-consistent": false}}, "method": {"name": "magnetocrystalline anisotropy, for the crystal as relaxed in r²SCAN", "program": "dft"}, "notes": ["The remaining notes are on the crystal's structure and ground state.", "With spin–orbit coupling a gap in r²SCAN is usually too narrow, so it needn't be nearer the real one than the gap without.", "The magnetic orders were compared without spin–orbit coupling, which is strong on Os, and can change which is lowest.", "r²SCAN can choose the wrong magnetic order, or give one to a crystal that really has none."], "caution": "The crystal's structure or ground state is in some doubt; see the notes after the results.", "structure": {"cell": {"a": 5.797, "b": 10.031, "c": 6.369, "beta": 107.77}, "sites": [["K", "2a", 0, 0, 0], ["K", "4g", 0, 0.331, 0], ["Ca", "4h", 0, 0.1665, 0.5], ["Os", "2d", 0, 0.5, 0.5], ["O", "4i", 0.2734, 0, 0.685], ["O", "8j", 0.2064, 0.3553, 0.6843]], "relaxed_in": "r²SCAN", "starting_structure": "a calculated one from the Alexandria database"}, "ground_state": {"method": "r²SCAN", "program": "dft", "energy_above_hull_meV_per_atom": 0, "magnetic_order": "antiferromagnetic"}, "notes_on_the_results": {"notes": ["The anisotropy is not settled, since second variation couldn't be solved, and self-consistent runs alone aren't made for an order of so low a symmetry. The finest k-mesh has 36 points, with a smearing of 0.05 eV.", "The remaining notes are on the crystal's structure and ground state.", "Without a U, the gap in r²SCAN of a compound with moments on an open d shell can be several times too narrow."]}, "run_times": {"this_calculation": ["r²SCAN single point with force-theorem magnetic anisotropy, stopped by an error (24 atoms, 36 k-points, spin-polarised): 50 s on 16 vCPUs (Intel Xeon).", "r²SCAN single point (24 atoms, 36 k-points, spin-polarised): 31 s on 16 vCPUs (Intel Xeon).", "pymatgen, Ewald sums of magnetic dipoles: 1 s on 4 vCPUs (AMD EPYC).", "Together these used 22 vCPU-minutes."]}}